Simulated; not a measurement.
{"what": "Modifying a surface, as before an etch: O replaced by 2 F, on a rearranged form of bare monoclinic HfO₂(001)", "coverage": "1 exchange in the cell, which is 0.9 per nm², or 1/4 for each (1×1) cell of the unreconstructed face", "series": "The coverage changes, through 1, 3, 6, 9 and 12 in the cell.", "method": "Plane-wave PAW DFT in our DFT code, with a smooth cutoff centred on 570 eV, a Γ-centred 2×2 mesh, a dipole correction, and Gaussian smearing of 0.02 eV, extrapolated to zero. Slabs and gases were relaxed in r²SCAN+rVV10. RPBE, rev-vdW-DF2 and HSE06 are single points on the r²SCAN+rVV10 structures and lattice, and of those only rev-vdW-DF2 has dispersion. The cell keeps the untreated lattice, so a modified layer can be strained. Energies have no zero-point, thermal or spin–orbit terms, and none is a barrier. Each slab's energy had a search for lower electronic states, spin-polarised ones included (a lighter one in HSE06). Each gas is the lowest of a few shapes, in each functional's own lowest spin, which needn't be the measured ground state.", "starting_surface": "Hf₃₂O₆₄, over 105.5 Å². The slab was cut from the bulk crystal, with 4 trilayers, of which the lowest is held. Its back is bare and relaxed. All that, and any count in its name, describes the surface as it was first made. A further search with nothing added, on learned potentials and then in DFT, found a rearranged form, which is the start here. Its energy against the first, in eV a cell, is -0.35 in r²SCAN+rVV10, -0.07 in RPBE and -0.15 in rev-vdW-DF2. Back bonds broken: 2 Hf–O. New ones: 2 Hf–O. A real surface needn't have this form.", "search": "Basin hopping with short anneals, on the learned potentials PET-MAD-XS and PET-MAD-S (1.6), which have no spin, tried 4,955 structures, with the added atoms on the surface, in its bonds and beneath it. The lowest from a search that began on the surface as it was first made was a start and a candidate too. The lowest structures on like materials and with other added elements were also tried here, first on a learned potential. The surface's own atoms could move, but none was added or lost beyond the exchange, which fixes only the net composition. A structure didn't count if a molecule had come off, if two like added atoms had bonded, if one lay among the held atoms, or if it stood over 6 Å above the starting top. DFT calculated 17 of them and relaxed 15, with PET-MAD-S choosing the optimiser's steps. The lowest in this cell needn't be the real surface's form, nor one that it can reach.", "known_errors": "This surface's values haven't been checked against measurements. On elemental metals, r²SCAN+rVV10 overbound 14 measured adatoms by a mean 12% of their bonds (0.41 eV), and RPBE erred by 5%. Against nine measured enthalpies of reactions among main-group gases, the bare electronic energies were off by a mean 2% (0.16 eV) in r²SCAN+rVV10, 8% in RPBE, 5% in rev-vdW-DF2 and 2% in HSE06. Against four of tungsten's fluorides, which also lack spin–orbit coupling, r²SCAN+rVV10 overbound by a mean 7% (0.9 eV). Removal energies haven't been checked against measurements, and aren't etch rates. They can jump by several eV between coverages, with how well the hole heals. Of about 1,600 whose remaining atoms another calculation also reached, a fifth were over 10% lower with the rest in its lowest known form. RPBE's removal energies can be far below the others'. In one test each on Si, TiN and HfO₂, relaxing the slabs in RPBE at its own volume raised them by 1, 5 and 19% (up to 0.65 eV), which closed under a fifth of that difference. A second search, twice as hard and from another seed, ended over 0.05 eV a cell above or below the first in 3 of 78 plain overlayers, and in 33 of 76 rebuilt layers. Those 33 differed by a median 3% of the mean reaction energy (0.04 eV), and four by over 10%. On the same structures and one k-point, VASP differed from our DFT code by a mean 0.7% in both 173 reaction energies (0.01 eV) and 100 removal energies (0.03 eV). Lower structures can still have been missed. A rebuilt layer's shift of levels depends on the structure that its search ended in, which all the methods share. In 76 such layers a second search moved it by a mean 22% (0.24 eV) in r²SCAN+rVV10, and by up to 2 eV, with a change of sign. It moved 78 plain overlayers' shifts by a mean 4%, and seven of those by 0.05 to 0.5 eV.", "lowest_structure_in_r²SCAN+rVV10": "Back bonds broken in the cell, besides those of the atoms that were exchanged: 1. Added atoms that lie beneath a neighbour: 0. New bonds among the surface's own atoms: 1 Hf–O.", "reaction_energies_eV (negative is downhill)": [{"reaction": "O(surface) + 2 HF(g) → 2 F(surface) + H₂O(g)", "mean_from_the_starting_surface": {"r²SCAN+rVV10": -3.12, "RPBE": -2.5, "rev-vdW-DF2": -2.86, "HSE06": -2.77}, "methods_on_its_sign": "they agree"}, {"reaction": "O(surface) + F₂(g) → 2 F(surface) + 1/2 O₂(g)", "mean_from_the_starting_surface": {"r²SCAN+rVV10": -6.26, "RPBE": -5.53, "rev-vdW-DF2": -5.86, "HSE06": -5.97}, "methods_on_its_sign": "they agree"}], "the_modified_layer": {"about": "All in r²SCAN+rVV10, as means over each group. For the surface's own atoms, two numbers are the values before and after the modification. Bonds are judged by distance. A back bond joins two of the starting surface's atoms, other than H and terminal groups, and counts as broken once it's 25% longer or another atom has gone into it. ICOHP (more negative for a stronger covalent bond, and not a bond energy) and the bond order ICOBI come from our DFT code's own, still provisional projection, and compare only between bonds of the same elements. Bader's charges are left out where their basins are in doubt. Löwdin's depend on the projection, and show only trends.", "added_atoms": [{"atoms": "2 F, bonded to 2 Hf", "height_over_those_Å": 1.18, "Bader_charge_e": -0.78, "Löwdin_charge_e": -0.47, "F–Hf": {"length_Å": 2.175, "range_Å": [2.02, 2.33], "ICOHP_eV": -3.8, "ICOBI": 0.39}}], "lowest_and_highest_added_atom_over_the_starting_top_Å": [-0.05, 0.23], "mean_distance_to_the_nearest_like_added_atom_Å": {"F": 5.57}, "the_surface's_atoms": [{"atoms": "4 Hf, bonded to 1 F of the added atoms", "rise_Å": 0.0, "Bader_charge_e": [2.66, 2.7], "change_of_Löwdin_charge_e": 0.05, "back_bonds_an_atom": {"before": 5.5, "kept": 4.8, "broken": 0.2, "lost_in_the_exchange": 0.5, "new": {"O": 0.2}}, "kept_back_bonds": {"to": "O", "length_Å": [2.108, 2.117], "ICOHP_eV": [-4.98, -5.0], "ICOBI": [0.624, 0.633]}}], "broken_back_bonds_in_the_cell": 1}, "levels_eV": {"about": "The edges are the highest filled and lowest empty levels on the mesh, from the vacuum over the top face. The whole slab's are often states of its untreated back, so the upper half's take only levels with a third or more of their weight above about the starting slab's middle, and can jump by 1 eV or more as a level crosses that share. They are a thin slab's, which may be surface states, and aren't the bulk's ionisation energy or electron affinity.", "edges": {"r²SCAN+rVV10": {"before": {"whole_slab": [-7.71, -3.46], "upper_half": [-8.09, -3.24]}, "after": {"whole_slab": [-7.63, -3.38], "upper_half": [-7.89, -3.05]}}, "HSE06": {"before": {"whole_slab": [-8.45, -3.1], "upper_half": [-8.83, -2.92]}, "after": {"whole_slab": [-8.37, -3.02], "upper_half": [-8.6, -2.67]}}}, "rise_of_the_vacuum_level_over_the_held_atoms'_potential": {"r²SCAN+rVV10": -0.08, "RPBE": -0.07, "rev-vdW-DF2": -0.07, "HSE06": -0.08}}, "other_structures": {"others_that_r²SCAN+rVV10_relaxed_to_within_0.01_to_0.2_eV_a_cell": 3, "some_with_other_sites_or_bonds (which needn't be the next lowest)": [{"r²SCAN+rVV10_energy_above_this_one_eV_a_cell": 0.03, "added_atoms": "1 F bonded to 1 Hf; 1 F bonded to 2 Hf. Broken bonds of the surface's own: 1. New ones: 1."}, {"r²SCAN+rVV10_energy_above_this_one_eV_a_cell": 0.06, "added_atoms": "2 F bonded to 2 Hf. Broken bonds of the surface's own: 0."}]}, "structure": {"about": "Relaxed in r²SCAN+rVV10, in Cartesian Å, and without its 56 deepest atoms.", "cell": [[10.179, 0.0, 0.0], [0.0, 10.368, 0.0], [0.0, 0.0, 29.0]], "added": ["F 8.18 4.08 12.26", "F 2.73 7.01 11.98"], "others": ["O 7.60 6.96 12.00", "O 2.85 1.29 11.92", "O 7.71 1.37 11.92", "O 2.24 4.26 11.86", "O 5.42 9.39 11.81", "O 0.34 9.40 11.64", "O 5.45 4.17 11.53", "Hf 3.82 5.22 11.08", "Hf 8.62 5.65 11.07", "Hf 9.04 0.32 11.00", "Hf 4.09 0.20 10.94", "Hf 6.79 2.85 10.84", "Hf 6.49 8.11 10.82", "Hf 1.44 8.08 10.76", "Hf 1.96 2.66 10.76", "O 0.12 1.77 10.49", "O 0.00 6.70 10.44", "O 5.04 6.80 10.37", "O 5.31 1.57 10.24", "O 8.16 9.14 9.89", "O 3.07 9.10 9.87", "O 8.28 4.00 9.76", "O 3.39 3.85 9.62", "O 2.72 6.40 9.42", "O 7.77 6.50 9.37", "O 8.03 1.29 9.32", "O 2.89 1.27 9.30", "O 0.90 3.66 9.05", "O 5.77 8.90 8.97", "O 0.75 8.78 8.93", "O 6.02 3.53 8.87", "Hf 4.27 7.52 8.53", "Hf 9.50 2.49 8.53", "Hf 9.35 7.54 8.47", "Hf 4.41 2.40 8.39", "Hf 7.16 10.16 8.12", "Hf 2.06 10.14 8.09", "Hf 2.09 4.95 8.08", "Hf 7.15 4.94 8.06"]}, "run_times": ["r²SCAN+rVV10 relaxation of the starting surface in our DFT code, with other functionals' single points, 2 runs (96 atoms): 621 to 896 s each on 16 vCPUs (AMD EPYC).", "r²SCAN+rVV10 relaxations of a gas in our DFT code, with other functionals' single points, 4 runs (2 to 3 atoms): 143 to 1,851 s each on 8 vCPUs (AMD EPYC).", "relaxations with the treatment undone, on the learned potential PET-MAD-S (1.6): 146 s on 16 vCPUs (Intel Xeon).", "HSE06 single points in our DFT code, from r²SCAN+rVV10's states, 2 runs (96 to 97 atoms): 2,019 to 2,301 s each on 32 vCPUs (AMD EPYC 9755, Intel Xeon).", "basin hopping on the learned potentials PET-MAD-XS and PET-MAD-S (1.6), 2 runs (97 atoms): 1,062 to 1,303 s each on 16 vCPUs (AMD EPYC).", "r²SCAN+rVV10 relaxations of a coverage's candidates in our DFT code, with other functionals' single points (97 atoms): 2,376 s on 16 vCPUs (AMD EPYC).", "relaxations with a learned potential, and not DFT, 2 runs (97 atoms): 1 to 2 s each on one shared H100.", "a look for atoms to remove, on the learned potential PET-MAD-S (1.6): 3 s on 16 vCPUs (Intel Xeon)."]}